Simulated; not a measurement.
{"formula": "La3SiSb", "space_group": "Cmmm", "property": "orbital make-up of the electronic states", "method": {"name": "r²SCAN+rVV10, with Löwdin's projections of the states", "program": "our DFT code", "known_error": "In our tests on 61 crystals, our DFT code and VASP agreed within 0.05 eV on a centre and 1 point on a share nine times in ten, but another choice of orbitals often changes a share by 10 to 60% of itself, and typically moves a centre by 0.1 eV, or by 0.3 for an early metal's d and 0.7 for a metal's p."}, "notes": ["Our DFT code projects the states on free atoms' orbitals, made orthogonal by Löwdin's method, and our own script averages over energy, so counts and shares are approximate.", "A shell's centre is the mean energy of the middle 80% of its filled states, over all its element's atoms, and its marks are the means around their 10% and 90% points. Its count includes its share of the bonds, so a formally empty shell has one too.", "Energies are from the Fermi level, and states are counted down to −12 eV, or −17 for La 5d, Si 3p, Sb 5s and Sb 5p. A shell may have gaps between its marks, so its centre is a mean and needn't be a level. Weight in a distant band can pull a mark far out, and the centre too.", "Densities of states are of both spins, and are converged to about 5%, except beside narrow peaks and in dips. Those at the Fermi level are averaged over about 0.1 eV, so beside a steep edge they take in its tail.", "The rest of the states lies in shells that aren't named, such as most elements' outer s, or in no orbital, as between the atoms. Most metals' empty p shells aren't projected on, so their neighbours' counts and shares take in part of that weight.", "The d shell of La is wide enough to take in part of the neighbours' states, so its weight in the filled states and at the Fermi level can be too high.", "The f shell of La is empty in the free atom, so its count is mixed in from other states, and its weight in the filled states and at the Fermi level depends much on the projection.", "These states are calculated without spin–orbit coupling, which would split Sb 5p."], "structure": {"cell": {"a": 12.011, "b": 11.971, "c": 4.276}, "sites": [["La", "4e", 0.25, 0.25, 0], ["La", "4h", 0.1615, 0, 0.5], ["La", "4j", 0, 0.3633, 0.5], ["Si", "4g", 0.346, 0, 0], ["Sb", "4i", 0, 0.1529, 0]], "relaxed_in": "r²SCAN+rVV10", "starting_structure": "a calculated one, made by putting other elements into a structure from the Materials Project or the Crystallography Open Database and relaxing it with the learned potential PET-OMat"}, "values": {"filled_shells": {"La 5d": {"electrons_per_atom": 2.1, "centre_eV": -1.79, "lower_mark_eV": null, "upper_mark_eV": -0.3}, "La 4f": {"electrons_per_atom": 0.1, "centre_eV": -1.32, "lower_mark_eV": -3.7, "upper_mark_eV": -0.3}, "Si 3p": {"electrons_per_atom": 2.9, "centre_eV": -1.54, "lower_mark_eV": -2.6, "upper_mark_eV": -0.7}, "Sb 5s": {"electrons_per_atom": 1.5, "centre_eV": -9.17, "lower_mark_eV": -9.6, "upper_mark_eV": -8.2}, "Sb 5p": {"electrons_per_atom": 3.6, "centre_eV": -2.44, "lower_mark_eV": -3.4, "upper_mark_eV": -1.2}}, "states_at_the_fermi_level_per_eV_per_atom": 0.45, "mean_states_per_eV_per_atom_in_ranges_from_the_fermi_level": {"−1.5 to 0 eV": 0.75, "−0.3 to 0 eV": 0.51, "0 to 0.3 eV": 0.67, "0 to 1.5 eV": 1.04}, "shares_at_the_fermi_level_percent": {"La 5d": 77, "La 4f": 6, "Si 3p": 5, "Sb 5p": 2, "the rest": 9}, "states_at_the_fermi_level_per_eV_per_atom_of_its_element": {"La 5d": 0.58, "La 4f": 0.044, "Si 3p": 0.12, "Sb 5s": 0.004, "Sb 5p": 0.049}}, "ground_state": {"method": "r²SCAN+rVV10", "program": "our DFT code", "energy_above_hull_meV_per_atom": 35, "magnetic_order": "none"}, "notes_on_the_results": {"notes": ["Part of La 5d lies far down, among the s bands, which pull its lower mark down to −5.8 eV, so that isn't given as a value.", "Within 1.5 eV of the Fermi level the density of states, per eV and atom and averaged over about 0.1 eV, is highest (1.49) at the upper end of that range. Within 1.5 eV of the Fermi level it is lowest (0.40) at −0.05 eV."]}, "run_times": {"this_property": ["Our DFT code, r²SCAN+rVV10 single point with density of states (10 atoms, 200 k-points, 960-point k-mesh for the density of states): 36 s on 16 vCPUs (AMD EPYC)."]}}